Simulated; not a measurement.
{"formula": "GaAl2As3", "space_group": "Cc", "property": "pair of antisites", "of": {"defect": "Al and Ga on each other's sites", "charge": 0}, "method": {"name": "r²SCAN supercell, relaxed in a fixed cell", "program": "dft", "known_error": "It wasn't checked against measurement; in our tests larger cells changed it by up to 0.52 eV, and may change it by more where the two atoms aren't neighbours or leave their sites."}, "notes": ["Two nearby atoms of unlike elements, from among Al, As and Ga, were exchanged in a supercell of 60 atoms that repeats every 11.3 Å, and all atoms were relaxed in the fixed cell.", "Only the neutral defect was calculated, though in a crystal with a gap a charged one may cost less.", "An element's sites are numbered in the order in which the structure lists them.", "The remaining notes are on the crystal's structure and ground state.", "The gap in r²SCAN is typically 20 to 30% too narrow, by our tests."], "caution": "Some of these results are doubtful; see the notes after them.", "values": {"energy_to_exchange_two_nearby_atoms_eV": -0.01}, "structure": {"cell": {"a": 6.948, "b": 12.043, "c": 6.948, "beta": 109.41}, "sites": [["Ga", "4a", 0, 0.0831, 0], ["Al", "4a", 0.0001, 0.2499, 0.4999], ["Al", "4a", 0.4993, 0.0834, 0.4999], ["As", "4a", 0.3745, 0.4166, 0.1248], ["As", "4a", 0.3749, 0.2501, 0.6251], ["As", "4a", 0.3752, 0.0834, 0.125]], "relaxed_in": "r²SCAN", "starting_structure": "a calculated one from the Alexandria database"}, "ground_state": {"method": "r²SCAN", "program": "dft", "energy_above_hull_meV_per_atom": 3, "magnetic_order": "none"}, "notes_on_the_results": {"notes": ["The cheapest pair is Al2–Ga (4.01 Å), whose exchange takes −0.01 eV. Since that is below zero, the crystal is lower with some atoms exchanged than in this order.", "The mean distance to the atoms that were nearest to each site goes from 2.46 to 2.46 Å with Ga on Al2's site (4 As) and from 2.46 to 2.46 Å with Al on Ga's site (4 As).", "The crystal's gap in r²SCAN is 1.79 eV, and the swap leaves no level deep in it, and no free electrons or holes.", "A learned potential (PET-OMat) gave DFT its first guesses, and found no other low minimum by pushing the atoms around this pair, leaving aside any in which it goes back. Also relaxed: Al1–Ga (4.01 Å), at the same energy; Al2–Ga (4.02 Å), at the same energy. Further pairs were relaxed only with that potential, which puts As1–Ga (2.46 Å), As2–Ga (2.46 Å), As3–Ga (2.46 Å) and 6 more higher, though it can misrank them."]}, "run_times": {"this_property": ["The learned potential PET-OMat, relaxations of a supercell with an antisite pair (60 atoms, 12 defect positions): 22 s on 16 vCPUs (Intel Xeon).", "r²SCAN relaxation in a fixed cell, 4 runs (60 atoms, 6 k-points): from 25 s to 49 s (both of those: 4 steps) on 16 vCPUs (Intel Xeon), summing to 2.4 min.", "r²SCAN single point, 9 runs (60 atoms): from 24 s (6 k-points, spin-polarised) to 2.1 min (15 k-points) on 16 vCPUs, summing to 9.8 min.", "r²SCAN single point, 2 runs (12 atoms): 7 s (30 k-points) and 10 s (75 k-points) on 4 vCPUs (Intel Xeon 6975P-C).", "Together these used 3.4 vCPU-hours.", "Its runs, timed or not, include those on the perfect crystal."]}}